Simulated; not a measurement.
{"material": "amorphous TiO₂", "defect": "Si in place of Ti", "method": "These results are calculated by density functional theory, in the hybrid HSE06 unless a key names another functional. The film is modelled by 6 periodic cells, with no surface, which were chosen from 8 for a low energy and a wide gap. First the learned potential PET-MAD-S 1.6 quenched them from the melt at about 50 K/ps, with springs to keep hot anions from pairing. r²SCAN then aged each by keeping whichever of over 100 local disturbances lowered it, and r²SCAN+rVV10 relaxed it to zero stress. Plain r²SCAN then relaxed its atoms once more. Each site is a random Ti atom of a cell. The film only relaxes about the defect, and isn't melted or annealed with it, so an impurity that was there during growth may be bonded otherwise. Our plane-wave PAW DFT code relaxed each charge at fixed volume and spin, first in r²SCAN (500 eV) from distorted starts and from the neighbouring charges' structures, and then in HSE06 (450 eV) from the best of those, at Γ. Spin–orbit coupling and zero-point motion are left out. Charged cells have Kumagai and Oba's correction, and vertical levels that of Gake et al., both in our own code, with the film's dielectric constants from perturbation theory in r²SCAN, at Γ in one to three of its cells.", "known_error": "In our tests, mostly on vacancies, H and main-group guests in oxides and nitrides, a site's thermodynamic level in HSE06 moved by 0.05 eV in VASP at the same structures (root mean square), by 0.2 in a cell four times as large, and by 0.2 with 60% more starts, which moved a mean of six sites by 0.1. Most hardly moved, and a few by 1 eV or more. Those starts moved HSE06's vertical levels by 0.4 eV, and formation energies in both HSE06 and r²SCAN by 0.2, apart from two sites in Si₃N₄. Where we compared them, HSE06's gaps of such cells lay from about 1.5 eV under measured ones (SiO₂ and AlN) to about 1 over (Nb₂O₅), so whether a level near an edge is in a real film's gap isn't settled.", "check_against_measurements": "In HSE06, eleven vertical levels in amorphous oxides were 0.9 eV from measured absorption, photoemission and detrapping energies (root mean square), which misses our bar of 0.6, though an absorption also has the attraction that these leave out. The error in a change was 1.2 eV, against 2.1 for predicting none. HSE06's thermodynamic levels in two silicate glasses failed against redox potentials in melts: under 80% of pairs were in order, and changes were worse than predicting none. A melt compensates each charge and these cells don't, and the errors follow the defect's charge, by about 1 eV for each unit.", "definitions": "A level is the Fermi level at which two relaxed charges are equal in energy, whatever barrier lies between them. A vertical level keeps the atoms of its first charge, and has no attraction between electron and hole. Each method's edges are its own highest filled and lowest empty levels of the same cell with nothing added. They can be tail states, and they and the film's own traps can lie on the miscoordinated atoms that a fast quench leaves. U is the level at which a charge gains an electron less that at which it loses one. It is given only at sites where every carrier is on or beside the defect, and the spin on the Si changes in both steps with no bond between anions made or broken, so its mean needn't be the difference of the mean levels. A carrier counts as spread if under about half of it lies in a sphere of 15 atoms' volume. So small a cell can't hold a shallow, hydrogen-like state. A state with no unpaired electron is spin-restricted. Each method has its own state of each charge, which is the lowest that it found, except that one with a spread carrier has to be 0.7 eV lower to count, and one with a carrier trapped elsewhere 0.5 eV. Charges that weren't tried can be lower, as the film itself can trap further carriers. A bond is any contact within 0.45 Å of the covalent radii's sum that no third atom bridges at over 80°. Formation energies have the Fermi level at the method's own valence edge, and exchange atoms with Si and ω-Ti. They leave out what the glass itself gained, where undoing the defect shows a gain. If the Si held all the change, its formal valence would be the charge plus 4. An atom's spin or share is that in its Voronoi cell.", "charges_tried": ["+1", "0", "−1", "−2"], "site": "3 of 6", "place_angstrom": [6.15, 4.94, 6.49], "bonds_of_the_Ti_that_was_there_in_r2scan": "O at 1.78, O at 1.89, O at 1.90, O at 1.91, O at 2.06 Å", "the_host_cells_atoms_by_number_of_bonds_in_r2scan": {"O": {"2": 15, "3": 51, "4": 6}, "Ti": {"5": 11, "6": 23, "7": 2}}, "structure_before_relaxing_made_from_the_r2scan_host": {"lattice_angstrom": [[10.487, 0.106, 0.014], [0.114, 10.981, 0.241], [0.017, 0.239, 10.713]], "positions_angstrom": {"O1": [6.76, 10.45, 10.22], "O2": [5.53, 4.83, 2.28], "O3": [4.77, 5.55, 10.15], "O4": [4.25, 8.07, 8.54], "O5": [6.57, 1.28, 1.33], "O6": [2.35, 3.66, 6.35], "O7": [2.44, 10.53, 4.53], "O8": [7.01, 5.62, 9.1], "O9": [0.89, 9.74, 0.11], "O10": [2.96, 9.18, 2.09], "O11": [5.14, 6.14, 7.32], "O12": [2.54, 11.28, 7.85], "O13": [1.26, 11.02, 2.43], "O14": [10.51, 5.24, 1.99], "O15": [5.25, 8.4, 5.93], "O16": [8.03, 5.24, 6.68], "O17": [10.33, 3.77, 10.89], "O18": [1.51, 1.32, -0.18], "O19": [10.34, 4.93, 7.31], "O20": [3.52, 6.74, 1.22], "O21": [10.3, 7.32, 6.8], "O22": [0.78, 2.41, 7.95], "O23": [7.03, 9.34, 4.1], "O24": [3.74, 6.77, 4.85], "O25": [6.07, 3.58, 7.82], "O26": [4.7, 3.18, 0.64], "O27": [0.74, 2.7, 3.22], "O28": [9.84, 6.08, 9.46], "O29": [2.83, 9.12, 6.83], "O30": [0.33, 7.08, 0.6], "O31": [8.21, 10.33, 1.95], "O32": [8.21, 3.77, 2.57], "O33": [4.35, 1.87, 6.59], "O34": [9.52, 1.55, 1.7], "O35": [2.28, 6.34, 6.64], "O36": [9.49, 0.78, 10.05], "O37": [1.32, 7.17, 3.48], "O38": [3.7, 0.89, 0.93], "O39": [1.83, 5.41, 9.43], "O40": [3.73, 10.24, 10.18], "O41": [3.15, 4.97, 3.31], "O42": [10.23, 10.97, 6.58], "O43": [1.46, 1.49, 5.5], "O44": [0.58, 9.13, 5.17], "O45": [6.75, 1.93, 5.93], "O46": [3.51, 2.12, 3.72], "O47": [2.32, 4.02, 0.86], "O48": [6.95, 8.31, 8.52], "O49": [8.75, 9.08, 10.48], "O50": [0.47, 4.95, 4.96], "O51": [6.54, 6.06, 4.81], "O52": [5.69, 9.83, 1.75], "O53": [7.14, 3.56, 0.11], "O54": [5.52, 7.39, 3.0], "O55": [8.14, 7.61, 2.1], "O56": [1.34, 7.93, 8.83], "O57": [5.59, 1.83, 9.49], "O58": [9.43, 2.62, 5.8], "O59": [5.1, 4.12, 5.14], "O60": [5.49, 11.17, 4.68], "O61": [5.88, 7.73, 0.26], "O62": [5.42, 10.62, 7.65], "O63": [3.34, 3.02, 9.01], "O64": [6.24, 2.22, 3.41], "O65": [7.73, 0.83, 7.91], "O66": [9.6, 9.26, 8.29], "O67": [8.37, 7.79, 5.57], "O68": [8.86, 3.25, 8.81], "O69": [8.22, 0.63, 4.18], "O70": [10.38, 9.05, 2.5], "O71": [9.11, 6.4, 3.88], "O72": [7.87, 10.01, 6.6], "Ti73": [10.1, 7.09, 2.41], "Ti74": [6.88, 0.27, 3.06], "Ti75": [0.61, 5.41, 10.81], "Ti76": [2.98, 2.71, 10.76], "Ti77": [8.49, 1.1, 5.98], "Ti78": [5.48, 0.38, 0.22], "Ti79": [4.95, 5.67, 3.89], "Ti80": [7.42, 7.51, 3.91], "Ti81": [9.43, 6.11, 5.74], "Ti82": [3.8, 7.49, 6.71], "Ti83": [4.58, 8.16, 1.65], "Ti84": [1.9, 1.37, 3.67], "Ti85": [1.07, 6.27, 8.04], "Ti86": [3.83, 9.94, 8.34], "Ti87": [7.85, 9.9, 8.75], "Ti88": [0.51, 3.39, 6.18], "Ti89": [2.47, 10.56, 0.81], "Ti90": [1.44, 9.22, 3.44], "Ti91": [6.04, 1.59, 7.64], "Ti92": [1.59, 10.61, 6.23], "Ti93": [5.01, 2.14, 4.78], "Ti94": [0.11, 8.61, 9.93], "Ti95": [5.8, 7.1, 9.22], "Ti96": [2.7, 2.28, 7.46], "Ti97": [3.92, 4.97, 1.14], "Ti98": [9.79, -0.08, 1.13], "Ti99": [6.17, 9.84, 5.77], "Ti100": [9.58, 9.05, 6.4], "Ti101": [9.91, 3.35, 2.09], "Ti102": [5.78, 3.96, 9.72], "Ti103": [6.61, 3.27, 1.87], "Ti104": [2.11, 5.84, 4.5], "Ti105": [8.69, 4.97, 8.52], "Ti106": [7.34, 8.94, 0.95], "Ti107": [10.29, 2.3, 9.58], "Si108": [6.15, 4.94, 6.49]}}, "gap_in_hse06_ev": 4.27, "gap_in_r2scan_ev": 3.01, "levels": [{"charges": "+1/0", "above_valence_edge_in_hse06_ev": 1.01, "below_conduction_edge_in_hse06_ev": 3.26, "above_valence_edge_in_r2scan_ev": 0.34, "notes_on_hse06": ["Here a carrier lies mainly on the film's atoms beyond the defect's first neighbours at charge +1, in a trap that the film has anyway or that the defect made."]}, {"charges": "0/−1", "above_valence_edge_in_hse06_ev": 3.6, "below_conduction_edge_in_hse06_ev": 0.67, "above_valence_edge_in_r2scan_ev": 2.99, "notes_on_hse06": ["Here a carrier lies mainly on the film's atoms beyond the defect's first neighbours at charge −1, in a trap that the film has anyway or that the defect made."]}, {"charges": "−1/−2", "above_valence_edge_in_hse06_ev": 3.68, "below_conduction_edge_in_hse06_ev": 0.59, "above_valence_edge_in_r2scan_ev": 3.16, "notes_on_hse06": ["Here a carrier lies mainly on the film's atoms beyond the defect's first neighbours at charge −1 and −2, in a trap that the film has anyway or that the defect made."]}], "states_in_hse06": [{"charge": "+1", "unpaired_electrons": 1, "carriers": "some trapped elsewhere in the film", "lowest_of_the_charges_tried_at_fermi_levels": "below 1.01 eV", "formation_energy_in_r2scan_ev": 1.21, "correction_included_in_hse06_ev": -0.05, "bonds_of_the_added_Si": "O at 1.63, O at 1.66, O at 1.67, O at 1.69 Å", "atoms_with_most_spin": [{"atom": "O65", "spin": 0.74, "from_the_added_atom_angstrom": 4.6, "bonds": "Ti at 2.02, Ti at 2.12, Ti at 2.22 Å"}, {"atom": "O72", "spin": 0.22, "from_the_added_atom_angstrom": 5.5, "bonds": "Ti at 1.94, Ti at 2.05, Ti at 2.14, Ti at 2.26 Å"}], "other_minima": [{"uncorrected_energy_over_this_in_hse06_ev": 0.54, "unpaired_electrons": 1, "carriers": "on or beside the defect"}, {"uncorrected_energy_over_this_in_hse06_ev": 0.63, "unpaired_electrons": 1, "carriers": "on or beside the defect"}], "unpaired_electrons_tried_in_either_method": [1], "starts": {"HSE06": 4, "r²SCAN": 9}, "largest_force_ev_per_angstrom": 0.023, "relaxed_positions_of_atoms_that_moved_over_0.15_angstrom": {"O16": [7.76, 5.18, 6.68], "O19": [10.16, 4.93, 7.22], "O39": [1.71, 5.29, 9.35], "O40": [3.59, 10.14, 10.12], "O51": [6.71, 6.14, 4.62], "O59": [5.37, 4.21, 5.32], "O65": [7.76, 0.68, 7.9], "O71": [9.2, 6.54, 3.91], "Ti79": [5.09, 5.74, 3.92], "Ti87": [7.85, 9.75, 8.81], "Ti91": [5.88, 1.62, 7.61], "Si108": [6.1, 4.84, 6.67]}}, {"charge": "0", "unpaired_electrons": 0, "lowest_of_the_charges_tried_at_fermi_levels": "above 1.01 eV and below 3.60 eV", "formation_energy_in_r2scan_ev": 1.55, "bonds_of_the_added_Si": "O at 1.64, O at 1.66, O at 1.66, O at 1.69 Å", "unpaired_electrons_tried_in_either_method": [0], "starts": {"HSE06": 2, "r²SCAN": 7}, "largest_force_ev_per_angstrom": 0.013, "relaxed_positions_of_atoms_that_moved_over_0.15_angstrom": {"O16": [7.75, 5.18, 6.67], "O19": [10.16, 4.93, 7.23], "O40": [3.58, 10.15, 10.11], "O51": [6.72, 6.1, 4.57], "O59": [5.35, 4.22, 5.35], "Ti79": [5.08, 5.73, 3.94], "Ti81": [9.28, 6.1, 5.7], "Si108": [6.1, 4.83, 6.7]}}, {"charge": "−1", "unpaired_electrons": 1, "carriers": "some trapped elsewhere in the film", "lowest_of_the_charges_tried_at_fermi_levels": "above 3.60 eV and below 3.68 eV", "formation_energy_in_r2scan_ev": 4.54, "correction_included_in_hse06_ev": 0.12, "bonds_of_the_added_Si": "O at 1.64, O at 1.66, O at 1.66, O at 1.67 Å", "atoms_with_most_spin": [{"atom": "Ti81", "spin": 0.84, "from_the_added_atom_angstrom": 3.6, "bonds": "O at 1.92, O at 1.93, O at 2.08, O at 2.10, O at 2.15, O at 2.18 Å"}], "other_minima": [{"uncorrected_energy_over_this_in_hse06_ev": 0.05, "unpaired_electrons": 1}, {"uncorrected_energy_over_this_in_hse06_ev": 0.23, "unpaired_electrons": 1}], "unpaired_electrons_tried_in_either_method": [1], "starts": {"HSE06": 4, "r²SCAN": 10}, "largest_force_ev_per_angstrom": 0.028, "relaxed_positions_of_atoms_that_moved_over_0.15_angstrom": {"O16": [7.71, 5.15, 6.7], "O19": [10.2, 4.91, 7.23], "O21": [10.12, 7.31, 6.87], "O24": [3.81, 6.63, 4.93], "O27": [0.89, 2.69, 3.12], "O40": [3.58, 10.16, 10.11], "O51": [6.75, 6.07, 4.52], "O59": [5.35, 4.22, 5.36], "O67": [8.31, 7.89, 5.47], "O71": [9.23, 6.51, 3.8], "Ti79": [5.1, 5.71, 3.93], "Ti81": [9.28, 6.05, 5.66], "Ti103": [6.72, 3.31, 1.98], "Si108": [6.08, 4.81, 6.73]}}, {"charge": "−2", "unpaired_electrons": 2, "carriers": "some trapped elsewhere in the film", "lowest_of_the_charges_tried_at_fermi_levels": "above 3.68 eV", "formation_energy_in_r2scan_ev": 7.7, "correction_included_in_hse06_ev": 0.27, "bonds_of_the_added_Si": "O at 1.64, O at 1.66, O at 1.66, O at 1.67 Å", "atoms_with_most_spin": [{"atom": "Ti90", "spin": 0.86, "from_the_added_atom_angstrom": 7.1, "bonds": "O at 1.92, O at 1.98, O at 2.08, O at 2.10, O at 2.11, O at 2.15 Å"}, {"atom": "Ti81", "spin": 0.85, "from_the_added_atom_angstrom": 3.6, "bonds": "O at 1.93, O at 1.93, O at 2.08, O at 2.10, O at 2.16, O at 2.16 Å"}], "other_minima": [{"uncorrected_energy_over_this_in_hse06_ev": 0.9, "unpaired_electrons": 0}], "unpaired_electrons_tried_in_either_method": [0, 2], "starts": {"HSE06": 5, "r²SCAN": 20}, "largest_force_ev_per_angstrom": 0.022, "relaxed_positions_of_atoms_that_moved_over_0.15_angstrom": {"O16": [7.71, 5.14, 6.68], "O19": [10.2, 4.88, 7.23], "O21": [10.02, 7.27, 6.97], "O24": [3.78, 6.64, 4.93], "O28": [9.72, 5.96, 9.47], "O39": [1.69, 5.37, 9.33], "O44": [0.62, 9.03, 5.33], "O51": [6.7, 6.11, 4.57], "O59": [5.34, 4.21, 5.35], "O67": [8.36, 7.92, 5.43], "Ti81": [9.29, 6.05, 5.66], "Ti85": [0.94, 6.3, 7.96], "Si108": [6.08, 4.82, 6.7]}}]}